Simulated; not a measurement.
{"formula": "Sr20Ta8O39", "space_group": "P1", "property": "orbital make-up of the electronic states", "method": {"name": "r²SCAN, with Löwdin's projections of the states", "program": "our DFT code", "known_error": "In our tests on 61 crystals, our DFT code and VASP agreed within 0.05 eV on a centre and 1 point on a share nine times in ten, but another choice of orbitals often changes a share by 10 to 60% of itself, and typically moves a centre by 0.1 eV, or by 0.3 for an early metal's d and 0.7 for a metal's p."}, "notes": ["Our DFT code projects the states on free atoms' orbitals, made orthogonal by Löwdin's method, and our own script averages over energy, so counts and shares are approximate.", "A shell's centre is the mean energy of the middle 80% of its filled states, over all its element's atoms, and its marks are the means around their 10% and 90% points. Its count includes its share of the bonds, so a formally empty shell has one too.", "What a shell has below the lowest energy that is counted, as in the 2s bands of N, O and F, is left out, so its count can be short.", "Energies are from the Fermi level, and states are counted down to −12 eV. A shell may have gaps between its marks, so its centre is a mean and needn't be a level. Weight in a distant band can pull a mark far out, and the centre too.", "Densities of states are of both spins, and are converged to about 5%, except beside narrow peaks and in dips. Those at the Fermi level are averaged over about 0.1 eV, so beside a steep edge they take in its tail.", "The rest of the states lies in shells that aren't named, such as most elements' outer s, or in no orbital, as between the atoms. Most metals' empty p shells aren't projected on, so their neighbours' counts and shares take in part of that weight.", "The empty d shell of Sr is projected on for the shares, and not for the counts.", "The d shell of Sr is wide enough to take in part of the neighbours' states, so its weight at the Fermi level can be too high.", "These states are calculated without spin–orbit coupling, which would split Ta 5d."], "caution": "The crystal's structure or ground state is in some doubt; see the notes after the results.", "structure": {"cell": {"a": 5.878, "b": 5.923, "c": 33.305, "alpha": 93.41, "beta": 90.06, "gamma": 119.64}, "sites": [["Sr", "1a", 0, 0, 0], ["Sr", "1a", -0.0397, -0.074, 0.808], ["Sr", "1a", 0.1015, 0.197, 0.236], ["Sr", "1a", 0.1364, 0.2246, 0.3411], ["Sr", "1a", 0.1957, 0.3756, 0.4499], ["Sr", "1a", 0.2103, 0.4154, 0.6468], ["Sr", "1a", 0.3056, 0.5806, 0.757], ["Sr", "1a", 0.31, 0.6119, 0.8674], ["Sr", "1a", 0.3389, 0.6857, 0.0691], ["Sr", "1a", 0.4428, 0.8846, 0.284], ["Sr", "1a", 0.4484, 0.8537, 0.1791], ["Sr", "1a", 0.5263, 0.0492, 0.5239], ["Sr", "1a", 0.5638, 0.0805, 0.6289], ["Sr", "1a", 0.6189, 0.2435, 0.7384], ["Sr", "1a", 0.6548, 0.3077, 0.9417], ["Sr", "1a", 0.6913, 0.3488, 0.0515], ["Sr", "1a", 0.7605, 0.5188, 0.1614], ["Sr", "1a", 0.786, 0.5579, 0.3581], ["Sr", "1a", 0.8734, 0.7376, 0.572], ["Sr", "1a", 0.8793, 0.7094, 0.467], ["Ta", "1a", -0.0155, -0.042, 0.904], ["Ta", "1a", 0.1286, 0.1046, 0.116], ["Ta", "1a", 0.2028, 0.3926, 0.5482], ["Ta", "1a", 0.3288, 0.6521, 0.9714], ["Ta", "1a", 0.5683, -0.0329, 0.404], ["Ta", "1a", 0.6352, 0.2698, 0.8366], ["Ta", "1a", 0.7759, 0.5416, 0.2599], ["Ta", "1a", 0.9928, 0.8297, 0.692], ["O", "1a", 0.0086, 0.1892, 0.0698], ["O", "1a", 0.0249, 0.5754, 0.0048], ["O", "1a", 0.085, 0.7502, 0.2259], ["O", "1a", 0.1022, 0.6006, 0.5158], ["O", "1a", 0.2043, 0.8499, 0.9371], ["O", "1a", 0.1125, 0.3071, 0.9373], ["O", "1a", 0.2064, 0.2029, 0.7105], ["O", "1a", 0.3031, 0.1828, 0.5821], ["O", "1a", 0.3263, 0.8314, 0.6916], ["O", "1a", 0.3155, 0.1554, 0.872], ["O", "1a", 0.3699, 0.893, 0.4505], ["O", "1a", 0.3493, 0.4811, 0.1319], ["O", "1a", 0.4151, 0.5904, 0.3884], ["O", "1a", 0.435, 0.709, 0.583], ["O", "1a", 0.4443, 0.0417, 0.3575], ["O", "1a", 0.4084, 0.9574, 0.8], ["O", "1a", 0.5179, 0.4731, 0.8071], ["O", "1a", 0.4681, 0.3348, 0.2923], ["O", "1a", 0.4597, 0.1014, 0.1161], ["O", "1a", 0.5016, 0.4643, 0.5113], ["O", "1a", 0.5449, -0.0257, 0.0061], ["O", "1a", 0.4408, 0.4594, 0.006], ["O", "1a", 0.5468, 0.6081, 0.2241], ["O", "1a", 0.6536, 0.7614, 0.9367], ["O", "1a", 0.6906, 0.2244, 0.2251], ["O", "1a", 0.7919, 0.3435, 0.4197], ["O", "1a", 0.7856, 0.7468, 0.7379], ["O", "1a", 0.8362, 0.4528, 0.6762], ["O", "1a", 0.7667, 0.0687, 0.8697], ["O", "1a", 0.8583, 0.6083, 0.8715], ["O", "1a", 0.8567, 0.8591, 0.2955], ["O", "1a", 0.884, 0.9155, 0.6452], ["O", "1a", 0.9077, 0.3265, 0.5839], ["O", "1a", 0.9025, -0.0334, 0.404], ["O", "1a", 0.9311, 0.3521, 0.8], ["O", "1a", 0.9338, 0.0209, 0.1628], ["O", "1a", 0.9661, 0.0758, 0.5124], ["O", "1a", 0.9686, 0.7305, 0.098], ["O", "1a", 1.0035, 0.47, 0.2967]], "relaxed_in": "r²SCAN", "starting_structure": "a calculated one from the Materials Project"}, "values": {"filled_shells": {"Ta 5d": {"electrons_per_atom": 2.5, "centre_eV": -7.23, "lower_mark_eV": -8.0, "upper_mark_eV": -3.9}, "O 2p": {"electrons_per_atom": 5.1, "centre_eV": -5.93, "lower_mark_eV": -7.6, "upper_mark_eV": -4.6}}, "states_at_the_fermi_level_per_eV_per_atom": 0.068, "mean_states_per_eV_per_atom_in_ranges_from_the_fermi_level": {"−1.5 to 0 eV": 0.02, "−0.3 to 0 eV": 0.075, "0 to 0.3 eV": 0.064, "0 to 1.5 eV": 0.4}, "shares_at_the_fermi_level_percent": {"Ta 5d": 76, "O 2p": 11, "Sr 4d": 10, "the rest": 3}, "states_at_the_fermi_level_per_eV_per_atom_of_its_element": {"Sr 4d": 0.023, "Ta 5d": 0.43, "O 2p": 0.013}}, "ground_state": {"method": "r²SCAN", "program": "our DFT code", "energy_above_hull_meV_per_atom": 27, "magnetic_order": "none", "kind_of_order_is_decided_in_this_method": false}, "notes_on_the_results": {"notes": ["Within 1.5 eV of the Fermi level the density of states, per eV and atom and averaged over about 0.1 eV, is highest (0.76) at +1.10 eV. Unaveraged, it is under 0.002, as in a gap or a very light band, from about −4.13 to −0.58 eV.", "The remaining notes are on the crystal's structure and ground state.", "The crystal's relaxation moved far from the starting structure.", "The magnetic order is undecided, since the lowest states are too close to rank with confidence.", "The ground state's Fermi level lies about 0.6 eV above a gap of about 3.6 eV, with 2 electrons between them for every 67 atoms."]}, "run_times": {"this_property": ["Our DFT code, r²SCAN single point with density of states, 2 runs (67 atoms, 147 k-points, 507-point k-mesh for the density of states): 64 to 67 min each on 16 vCPUs (AMD EPYC).", "Of these, the runs added for the analysis of the shells (methods run: r²SCAN) used 17 vCPU-hours.", "Of these, the runs added for the analysis of the Fermi level (methods run: r²SCAN) used 18 vCPU-hours.", "A calculation may also rest on runs that weren't added for it."]}}